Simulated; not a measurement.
{"formula": "Na2Mn(CO3)(SO4)", "space_group": "P2_1/m", "property": "magnetic ordering temperature, exchange couplings and magnons", "method": {"name": "r²SCAN+U (U = 1.7 eV on Mn) fit to collinear orders' energies, with a classical Monte Carlo", "program": "The DFT code and UppASD 6.0.2", "known_error": "On oxides and fluorides with a U it was mostly too low, and came within a quarter of the measured ordering temperature for 7 of 9 in our first test but only 1 of 11 in a second, where it gave 0.1 to 2 times the measured one, and it was far too high for a ferromagnetic iodide."}, "notes": ["These values belong to the calculated collinear order, which may well not be the real one, and another order would have others.", "The couplings are from the energies of collinear orders, with the relaxed crystal held. 16 runs were made, in cells of up to 48 atoms. The k-meshes have 16 to 36 points.", "The model leaves out anisotropy, which can hold a collinear order against a small gain.", "The Curie–Weiss temperature is much rougher than an ordering temperature, and can have the wrong sign where couplings compete.", "A coupling's neighbours are the number of such pairs that an atom of its first site has, on average.", "With the same couplings, quantum spins S would have mean-field and Curie–Weiss temperatures (S + 1)/S times as large as these classical ones.", "With a U the couplings and magnons may still be too strong. Classical spins order too low, which can hide that in the temperature.", "The remaining notes are on the crystal's structure and ground state.", "In our tests on oxides of divalent Mn or Ni, the gap in r²SCAN with a U was mostly too narrow, by up to 1.8 eV.", "r²SCAN+U can choose the wrong magnetic order, or give one to a crystal that really has none."], "values": {"neel_temperature_K": null, "mean_field_temperature_K": null, "curie_weiss_temperature_K": -9.8, "model_keeps_the_order": false, "magnon_bandwidth_meV": null, "mean_spins_with_what_they_induce_μB": {"Mn": 5.0}, "chief_couplings": [{"pair": "Mn–Mn", "distance_Å": 4.84, "neighbours": 2, "spins": "half opposed", "J_meV": 0.01}, {"pair": "Mn–Mn", "distance_Å": 5.03, "neighbours": 2, "spins": "half opposed", "J_meV": -0.29}, {"pair": "Mn–Mn", "distance_Å": 5.25, "neighbours": 2, "spins": "opposed", "J_meV": -0.16}, {"pair": "Mn–Mn", "distance_Å": 6.77, "neighbours": 2, "spins": "opposed", "J_meV": -0.83}, {"pair": "Mn–Mn", "distance_Å": 7.97, "neighbours": 2, "spins": "half opposed", "J_meV": 0.0}]}, "structure": {"cell": {"a": 5.249, "b": 6.769, "c": 9.026, "beta": 91.18}, "sites": [["Na", "4f", 0.2308, 0.0065, 0.2945], ["Mn", "2e", 0.7721, 0.25, 0.1359], ["C", "2e", 0.7243, 0.25, 0.419], ["S", "2e", 0.2738, 0.25, 0.9219], ["O", "2e", 0.1811, 0.25, 0.0766], ["O", "2e", 0.5338, 0.25, 0.3228], ["O", "2e", 0.5589, 0.25, 0.9276], ["O", "2e", 0.6889, 0.25, 0.5562], ["O", "2e", 0.9486, 0.25, 0.3615], ["O", "4f", 0.1798, 0.0727, 0.8434]], "relaxed_in": "r²SCAN+U (U = 1.7 eV on Mn)", "starting_structure": "a calculated one from the Materials Project"}, "ground_state": {"method": "r²SCAN+U", "program": "dft", "energy_above_hull_meV_per_atom": 56, "magnetic_order": "antiferromagnetic"}, "notes_on_the_results": {"notes": ["They are fitted to E = −Σ J e·e over pairs of unit vectors, so a positive J favours parallel spins. There are 7 couplings, out to 8.6 Å, which take in those of longer bonds. Of the couplings, 2 are too small to tell from none, and taken as none. The fit misses the energies by 0.00 meV per spin, where those energies span 2.3 meV per spin.", "All of one atom's couplings add up to: Mn +1.97 meV. In such a sum each counts as positive where it favours this order. In the model, parallel spins lie 2.3 meV per spin above this order, with the structure held.", "Cooling periodic samples in UppASD finds nothing that counts as another order, but minimising the model's energy in our own scripts finds a coplanar state, such as a spiral, 0.01 meV per spin below this order. That gain is 1.4% of that state's energy. In that state the Mn–Mn pairs at 5.03 Å that are parallel in this order have a mean cosine of −0.09, and the Mn–Mn pairs at 5.03 Å that are opposed in this order have a mean cosine of −0.09.", "In a classical Monte Carlo (UppASD) a sample that wasn't shaped for the lower state orders at 2.4 K, against 7.7 K in mean field. Since that state isn't the collinear order that was calculated, neither of its temperatures is given as a value. In one direction the order has next to no stiffness, so the Monte Carlo's figure depends much on the shape of the sample that was simulated, and isn't given as a value."]}, "run_times": {"this_property": ["r²SCAN+U single point, 16 runs (spin-polarised): from 8 s (48 atoms, 18 k-points) to 36 s (48 atoms, 16 k-points) on 16 vCPUs, summing to 5.9 min.", "UppASD, classical Heisenberg Monte Carlo temperature scan with the model's ground state (4 spins and 20 couplings per cell, supercells of some thousands of spins): 38 s on 16 vCPUs (AMD EPYC).", "Together these used 1.7 vCPU-hours."]}}